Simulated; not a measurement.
{"formula": "RbLiOsBr6", "space_group": "P312", "property": "a calculation that gave no result", "of": {"calculation": "magnetocrystalline anisotropy", "settings": {"functional": "r2SCAN", "self-consistent": false}}, "method": {"name": "magnetocrystalline anisotropy, for the crystal as relaxed in r²SCAN+rVV10", "program": "dft"}, "notes": ["The remaining notes are on the crystal's structure and ground state.", "Without a U, the gap in r²SCAN+rVV10 of a compound with moments on an open d shell can be several times too narrow.", "With spin–orbit coupling a gap in r²SCAN+rVV10 is usually too narrow, so it needn't be nearer the real one than the gap without.", "The magnetic orders were compared without spin–orbit coupling, which is strong on Os, and can change which is lowest.", "r²SCAN+rVV10 can choose the wrong magnetic order, or give one to a crystal that really has none."], "caution": "The crystal's structure or ground state is in some doubt; see the notes after the results.", "structure": {"cell": {"a": 6.682, "c": 7.565}, "sites": [["Rb", "1a", 0, 0, 0], ["Li", "1d", "1/3", "2/3", 0.5], ["Os", "1f", "2/3", "1/3", 0.5], ["Br", "6l", 0.3751, 0.0198, 0.6918]], "relaxed_in": "r²SCAN+rVV10", "starting_structure": "a calculated one from the Alexandria database"}, "ground_state": {"method": "r²SCAN+rVV10", "program": "dft", "energy_above_hull_meV_per_atom": 73, "magnetic_order": "antiferromagnetic", "kind_of_order_is_decided_in_this_method": false}, "notes_on_the_results": {"notes": ["The anisotropy is not settled, since the spins' response to spin–orbit coupling could not be solved in second variation. Self-consistent runs, which don't need that response, weren't made.", "The remaining notes are on the crystal's structure and ground state.", "The magnetic order is undecided, since the lowest states are too close to rank with confidence.", "The gap depends on the order: in r²SCAN+rVV10 and on the same k-points, another state, with a net moment of 2.0 μB per formula unit, has a gap that is 0.06 eV narrower.", "By the formula's charges, its Os has four 5d electrons, and in an octahedron spin–orbit coupling usually leaves such an ion with no moment (J = 0). So the real crystal may well have no moments on Os, and no order of them. In our tests K₂OsBr₆ and Ba₂YIrO₆ kept their moments even with the coupling, though both are really non-magnetic (Warzanowski et al., doi:10.1103/PhysRevB.108.125120, 2023; and Hammerath et al., arXiv:1707.06027, 2017)."]}, "run_times": {"this_calculation": ["r²SCAN single point with force-theorem magnetic anisotropy (18 atoms, 32 k-points, spin-polarised): 1.8 min on 16 vCPUs (Intel Xeon).", "r²SCAN single point with force-theorem magnetic anisotropy, stopped by an error (18 atoms, 75 k-points, spin-polarised): 3.9 min on 16 vCPUs (Intel Xeon).", "r²SCAN single point (18 atoms, 32 k-points, spin-polarised): 96 s on 4 vCPUs (Intel Xeon).", "r²SCAN single point (18 atoms, 75 k-points, spin-polarised): 43 s on 16 vCPUs (Intel Xeon).", "pymatgen, Ewald sums of magnetic dipoles: 1 s on 4 vCPUs (Intel Xeon).", "Together these used 1.8 vCPU-hours."]}}